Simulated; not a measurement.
{"formula": "CH3NH3SnBr3", "space_group": "Pm", "property": "spin–orbit splittings at the band edges", "method": {"name": "r²SCAN with spin–orbit coupling", "program": "dft", "known_error": "In our tests on 11 semiconductors with no atom heavier than tellurium, r²SCAN's split-off energies were typically 5% under the measured ones (in Carrier and Wei, arXiv:cond-mat/0403409), while its gaps are usually too narrow, and its spin splittings have had only one test against measurement (Sakano et al., arXiv:1205.3005)."}, "notes": ["The bands, and so the gap, were made self-consistent with spin–orbit coupling, with no atom moved.", "Coordinates of k are in the reciprocal axes of the conventional cell.", "The remaining notes are on the crystal's structure and ground state.", "With spin–orbit coupling a gap in r²SCAN+rVV10 is usually too narrow, so it needn't be nearer the real one than the gap without."], "caution": "Some of these results are doubtful; see the notes after them.", "structure": {"cell": {"a": 5.846, "b": 5.796, "c": 5.934, "beta": 97.4}, "sites": [["N", "1a", 0, 0, 0], ["H", "1a", 0.1042, 0, 0.153], ["H", "1a", 0.0245, 0, 0.6497], ["H", "2c", 0.2481, 0.1542, 0.8202], ["H", "2c", 0.8962, 0.1437, 0.9943], ["Sn", "1b", 0.5802, 0.5, 0.378], ["C", "1a", 0.1412, 0, 0.808], ["Br", "1a", 0.5573, 0, 0.3512], ["Br", "1b", 0.1058, 0.5, 0.3606], ["Br", "1b", 0.6555, 0.5, 0.8472]], "relaxed_in": "r²SCAN+rVV10", "starting_structure": "a calculated one from the Alexandria database"}, "values": {"r²SCAN_gap_without_the_coupling_eV": 1.02, "r²SCAN_gap_with_the_coupling_eV": 0.76, "valence_top_at": "near k = (0.5, 0.49, −0.5)", "conduction_bottom_at": "near k = (0.5, 0.48, −0.5)", "valence_spin_splitting_meV": 20, "valence_spin_splitting_coefficient_α_eV_Å": 0.89, "conduction_split_off_energy_eV": 0.46, "conduction_spin_splitting_meV": 61, "conduction_spin_splitting_coefficient_α_eV_Å": 1.4}, "ground_state": {"method": "r²SCAN+rVV10", "program": "dft", "energy_above_hull_meV_per_atom": 41, "magnetic_order": "none"}, "notes_on_the_results": {"notes": ["r²SCAN's gap with the coupling, 0.76 eV, is well under HSE06's, 1.27, which can make the spin splittings many times too large.", "Without the coupling, the conduction edge at the zone-boundary point k = (0.5, 0.5, −0.5) has three levels within 204 meV. With it, the second pair of levels there lies 421 meV higher than the first, and the third 538 meV higher. That fits one threefold level which the crystal field has split, with a split-off energy of 458 meV, though the levels' orbitals weren't examined.", "Without the coupling, the valence edge isn't a threefold level that lies clear of the other bands, so it gets no split-off energy.", "Spins at the valence edge: the band's two branches lie 20 meV apart. The edge lies 0.011 Å⁻¹ from the zone-boundary point k = (0.5, 0.5, −0.5), where time reversal makes them meet, and 4.2 meV higher than the band there. Near that point they part by 2αk, with a linear coefficient α of 0.89 eV Å along [0 1 0], 0.47 along [3 0 1], and next to nothing at right angles to both. The spins mix Rashba's pattern with Dresselhaus's. Their component along any one axis makes up at most 78% of their squared length, with each direction of k weighted by its splitting squared. Rashba's pattern makes up 84% of the spins' squared length, with the same weights.", "Spins at the conduction edge: the band's two branches lie 61 meV apart. The edge lies 0.023 Å⁻¹ from the zone-boundary point k = (0.5, 0.5, −0.5), where time reversal makes them meet, and 13 meV lower than the band there. Near that point they part by 2αk, with a linear coefficient α of 1.44 eV Å along [0 1 0], 0.84 along [1 0 −2], and next to nothing at right angles to both. The spins keep mostly to one axis, along [2 0 3]. Their component along it makes up 100% of their squared length, with each direction of k weighted by its splitting squared. But the spin–orbit field that splits the branches keeps less to one axis than the spins do, since they follow it more fully along some axes than along others. The field's share, which is the largest α² over the sum of α² along α's three principal axes, is 75%, and counts as the overall share. Rashba's pattern makes up 47% of the spins' squared length, with the same weights.", "The remaining notes are on the crystal's structure and ground state.", "The crystal's relaxation moved far from the starting structure.", "At its size, the gap in r²SCAN+rVV10 is typically 20 to 40% too narrow, by our tests, and can be under half the real one."]}, "run_times": {"this_property": ["r²SCAN single point, 2 runs (12 atoms): 11 s (48 k-points) and 21 s (200 k-points) on 4 vCPUs (Intel Xeon).", "r²SCAN single point with band energies (12 atoms, 48 k-points, bands at 125 k-points): 10 s on 16 vCPUs (Intel Xeon).", "r²SCAN single point with band energies, 3 runs (12 atoms, 48 k-points): from 6 s (bands at 10 k-points) to 16 s (bands at 28 k-points) on 4 vCPUs, summing to 28 s.", "r²SCAN+SOC single point with band energies (12 atoms, 48 k-points, with a search for the band edges over many further k-points): 23 s on 16 vCPUs (Intel Xeon).", "Together these used 13 vCPU-minutes."]}}